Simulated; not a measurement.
{"formula": "CdIn4As4Se", "space_group": "R3m", "property": "point defect", "of": {"defect": "As vacancy", "site": ["As", "3a", 0, 0, 0.049]}, "method": {"name": "r²SCAN+rVV10 supercell at one k-point, searched from several starting structures in PBEsol, corrected for its size, and set against HSE06's band edges", "program": "VASP 6.6.1, with our DFT code for the band edges and the permittivity, and pydefect 0.10.1 for the correction", "known_error": "Seven anion vacancies' levels were 0.6 eV from measured ones on average; formation energies were 0.5 eV off for Schottky and Frenkel pairs, nearly all in halides, and a like calculation of neutral oxygen vacancies was 0.8 eV off."}, "caution": "Some of these results are doubtful; see the notes after them.", "values": {"host_band_gap_eV": 0.43, "stable_charges": [3, 1, 0], "further_charges_may_be_stable": true, "transition_levels": [{"charges": "+3/+1", "above_valence_band_eV": 0.01, "below_conduction_band_eV": 0.42}, {"charges": "+1/0", "above_valence_band_eV": 0.43, "below_conduction_band_eV": 0.01, "kind": "shallow donor"}], "formation_energy_with_fermi_level_at_valence_band_top_eV": {"+3": 1.27, "+2": 1.55, "+1": 1.29, "0": 1.72, "-1": 2.57}, "formation_energy_with_fermi_level_in_mid_gap_eV": 1.51, "growth_for_these_energies": {"favours_the_defect": "most", "chemical_potentials_from_elements_at_0_K_eV": {"As": -0.72}, "in_equilibrium_with": ["the phases into which the crystal would decompose, in its place", "elemental In", "solid InAs from the Materials Project"]}, "opposite_growth": {"chemical_potentials_from_elements_at_0_K_eV": {"As": 0.0}, "in_equilibrium_with": ["the phases into which the crystal would decompose, in its place", "elemental As"], "adds_to_formation_energy_eV": 0.72}, "capture_of_a_carrier": {"charge_before": 2, "captures": "hole", "zero_phonon_line_eV": 0.28, "relaxation_energy_eV": 0.64, "mean_phonon_energy_meV": 11, "huang_rhys_factor": 60.3, "classical_barrier_to_nonradiative_capture_eV": 0.05, "emission_peak_if_radiative_eV": null, "emission_width_at_300_K_eV": null}}, "structure": {"cell": {"a": 4.299, "c": 52.852}, "sites": [["Cd", "3a", 0, 0, 0], ["In", "3a", 0, 0, 0.1983], ["In", "3a", 0, 0, 0.3986], ["In", "3a", 0, 0, 0.5978], ["In", "3a", 0, 0, 0.7984], ["As", "3a", 0, 0, 0.049], ["As", "3a", 0, 0, 0.2484], ["As", "3a", 0, 0, 0.4488], ["As", "3a", 0, 0, 0.8486], ["Se", "3a", 0, 0, 0.6474]], "relaxed_in": "r²SCAN+rVV10", "starting_structure": "a calculated one, made by putting other elements into a structure from the Materials Project or the Crystallography Open Database and relaxing it with the learned potential PET-OMat"}, "ground_state": {"method": "r²SCAN+rVV10", "program": "our DFT code", "energy_above_hull_meV_per_atom": 8, "magnetic_order": "none"}, "notes_on_the_results": {"notes": ["Charges from +3 to −1 were calculated, in a supercell of 70 atoms whose images lie 11.4 Å apart. There, at one mean-value k-point, away from Γ, VASP relaxed 16 defect structures with PBEsol, and then, with r²SCAN+rVV10, the best at each charge that the defect held. A relaxation stops, often at its first step in the second functional, once it is predicted to gain under 4 meV more in the first or 8 meV in the second, and that gain is counted. One that runs out of steps may have up to 50 meV left. The size correction (after Kumagai and Oba) uses a static permittivity of 12.9 to 13.0 by axis, from our DFT code's perturbation theory with r²SCAN. That functional gives this crystal a direct gap of only 0.16 eV, so the permittivity is a rough one, from a coarse k-mesh that avoids the points of high symmetry. Of three sites it is on the one that is lowest at a charge of +3, by 0.35 and 0.48 eV in PBEsol. Its other charges were started only there, and on another site its levels may differ. Of the four sites that As has, only three were calculated.", "Aligned by the mean electrostatic potential, HSE06's valence-band top lies 0.14 eV below r²SCAN+rVV10's, and its conduction-band bottom 0.16 eV above r²SCAN+rVV10's, whose gap is 0.13 eV with the supercell's settings. Unless it is said below, a deep level stays put while those edges move, so its depth changes by that edge's shift.", "The level (+3/+1) takes more than one electron at once (negative U), and there the charge +2 lies 0.27 eV higher. The level (+1/0) is shallow: no deeper state of its electron was found by a search that began in PBEsol, and a hydrogen-like model with a calculated band mass of 0.054 free-electron masses binds it by under 0.01 eV. No negative state was found to be stable in the gap (though the crossing (+1/−1) lies only 0.21 eV inside the conduction band).", "At a charge of +3, its nearest Cd (at first 2.59 Å away) moves about 0.8 Å outwards, and its 3 nearest In (at first 2.63 Å away) move about 0.6 Å outwards. At a charge of +1, its nearest Cd (at first 2.59 Å away) moves about 0.65 Å inwards, and its 3 nearest In (at first 2.63 Å away) move by up to 0.5 Å outwards and 0.5 Å inwards.", "At a charge of −1 it or the atoms near it can rearrange, but the best such structure that was found misses being stable by 0.42 eV where it comes nearest: its nearest Cd (at first 2.59 Å away) moves about 0.7 Å inwards, and its 3 nearest In (at first 2.63 Å away) move about 0.35 Å inwards.", "These energies put the crystal 8 meV per atom above its competing phases of other formulas, which is within the functional's error, so it is taken as level with them, which narrows the chemical potentials' range or fixes them.", "At a charge of +2 the defect can capture a hole from the valence-band top, which frees 0.28 eV. The atoms then move, by 9.1 amu^½ Å in mass-weighted distance, and give 0.64 eV to phonons, which is more than that, so it gives off no light. Of that relaxation, 0.04 eV is the correction for the cell's size, mostly for the ions' polarisation beyond it. The motion and its forces are only those within the cell. By the forces that set off that motion, the phonons' mean energy is 11 meV, and so the Huang–Rhys factor is 60. The two states' parabolas cross 0.05 eV up, which is the classical barrier to capture without light. Any error in HSE06's gap passes into these energies. This capture is at the level (+3/+2), 0.28 eV above the valence-band top and 0.16 eV below the conduction-band bottom. That isn't among the levels above, since the state at a charge of +2 misses being stable by 0.27 eV where it comes nearest. In that state, with one unpaired electron and 33% of the atoms' spin on one In, its nearest Cd (at first 2.59 Å away) moves about 0.65 Å outwards, and its 3 nearest In (at first 2.63 Å away) move by up to 0.4 Å outwards and 0.1 Å inwards. Stiff modes rule the phonons' mean energy, so the Huang–Rhys factor is a lower bound. In our tests in GaN, this method's emission peaks were 0.15 to 0.9 eV too low.", "That near the valence-band top, and at so high a charge, (+3/+1) may not lie in the gap at all, given the error of the correction for the cell's size.", "With the Fermi level at the valence-band top, Se on As's site and a distant vacancy of Se together cost 0.6 eV less, so there this vacancy may turn into such a pair.", "The level (+3/+1) lies inside r²SCAN's own valence band, and would leave the gap if it moved with that edge to HSE06's. With so narrow a gap in r²SCAN the bands are far from parabolic, so the band mass is rough, and so is a shallow level's depth.", "The remaining notes are on the crystal's structure and ground state.", "In r²SCAN+rVV10, a gap as narrow as this crystal's is often half the real one, or less."]}, "run_times": {"this_property": ["Our DFT code, r²SCAN single point, 2 runs (10 atoms): 9 s (49 k-points) and 22 s (169 k-points) on 4 vCPUs (AMD EPYC).", "Our DFT code, r²SCAN single point with band energies, 3 runs (10 atoms, 100 k-points): from 14 s (bands at 8 k-points) to 24 s (bands at 55 k-points) on 4 vCPUs (AMD EPYC), summing to 55 s.", "Our DFT code, HSE06 single point (10 atoms, 64 k-points): 96 s on 16 vCPUs (Intel Xeon).", "Our DFT code, HSE06 single point with band energies (10 atoms, 64 k-points, bands at 3 k-points): 1.9 min on 16 vCPUs (Intel Xeon 6975P-C).", "Our DFT code, r²SCAN single point with band energies (10 atoms, 100 k-points, bands at 4 k-points): 31 s on 4 vCPUs (Intel Xeon Platinum 8124M).", "Our DFT code, r²SCAN DFPT permittivity and Born charges with their ground state (10 atoms, 25 k-points): 6.9 min on 4 vCPUs (AMD EPYC).", "Our DFT code, r²SCAN DFPT Γ-point phonons with their ground state (10 atoms, 25 k-points): 43 min on 4 vCPUs (Intel Xeon Platinum 8488C).", "pydefect, finite-size charge corrections, 23 runs: 2 to 4 s each on 4 vCPUs, summing to 55 s.", "Its runs, timed or not, include those on the perfect crystal, and any on an element, but not those behind its hull of competing phases."]}}